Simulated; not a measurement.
{"formula": "Sr3CoO5", "space_group": "I4/mcm", "property": "orbital make-up of the electronic states", "method": {"name": "r²SCAN+U (U = 2.3 eV on Co), with Löwdin's projections of the states", "program": "our DFT code", "known_error": "In our tests on eleven compounds of Cr to Ni, VASP's U, which acts on other orbitals than our DFT code's, gave the d states 1 to 9 points more of the valence edge, in one made the lowest empty state another band's, and moved the d states' centre up by up to 0.4 eV and the anion's p down by up to 0.6 in the five where those were compared, while another choice of orbitals often changes a share by 10 to 60% of itself."}, "notes": ["Our DFT code projects the states on free atoms' orbitals, made orthogonal by Löwdin's method, and our own script averages over energy, so counts and shares are approximate.", "A shell's centre is the mean energy of the middle 80% of its filled states, over all its element's atoms, and its marks are the means around their 10% and 90% points. Its count includes its share of the bonds, so a formally empty shell has one too.", "What a shell has below the lowest energy that is counted, as in the 2s bands of N, O and F, is left out, so its count can be short.", "Energies are from the valence-band top, and states are counted down to −12 eV. A shell may have gaps between its marks, so its centre is a mean and needn't be a level. Weight in a distant band can pull a mark far out, and the centre too.", "The U lowers the filled states of the shell that it acts on and raises the empty ones, so these figures depend on its size.", "The shares of the highest filled and the lowest empty state are means over any states that are degenerate with them. Those within 0.3 eV can differ, since a flatter band nearby can outweigh that state.", "The rest of the states lies in shells that aren't named, such as most elements' outer s, or in no orbital, as between the atoms. Most metals' empty p shells aren't projected on, so their neighbours' counts and shares take in part of that weight.", "The empty d shell of Sr is projected on for the shares, and not for the counts.", "The d shell of Sr is wide enough to take in part of the neighbours' states, so its weight in the filled states can be too high.", "The remaining notes are on the crystal's structure and ground state.", "In our tests on oxides, the gap in r²SCAN with a U missed measured ones by 0.5 eV on average, and was about as often too wide as too narrow.", "r²SCAN+U can choose the wrong magnetic order, or give one to a crystal that really has none."], "values": {"filled_shells": {"Co 3d": {"electrons_per_atom": 6.7, "centre_eV": -5.81, "lower_mark_eV": -7.3, "upper_mark_eV": -2.0}, "O 2p": {"electrons_per_atom": 5.2, "centre_eV": -2.4, "lower_mark_eV": -4.4, "upper_mark_eV": -0.5}}, "shares_within_0.3_eV_of_the_valence_band_top_percent": {"O 2p": 89, "Sr 4d": 6, "Co 3d": 2, "the rest": 4}, "shares_within_0.3_eV_of_the_conduction_band_bottom_percent": {"Co 3d": 66, "O 2p": 30, "Sr 4d": 3, "the rest": 1}, "shares_of_the_highest_filled_state_percent": {"O 2p": 92, "Sr 4d": 3, "Co 3d": 1, "the rest": 4}, "shares_of_the_lowest_empty_state_percent": {"Co 3d": 66, "O 2p": 30, "Sr 4d": 3, "the rest": 1}}, "structure": {"cell": {"a": 6.858, "c": 11.219}, "sites": [["Sr", "4a", 0, 0, 0.25], ["Sr", "8h", 0.1745, 0.6745, 0], ["Co", "4b", 0, 0.5, 0.25], ["O", "4c", 0, 0, 0], ["O", "16l", 0.1441, 0.6441, 0.3486]], "relaxed_in": "r²SCAN+U (U = 2.3 eV on Co)", "starting_structure": "a guess, made by putting other elements into a known structure and scaling its cell"}, "ground_state": {"method": "r²SCAN+U", "program": "our DFT code", "energy_above_hull_meV_per_atom": 19, "magnetic_order": "antiferromagnetic"}, "run_times": {"this_property": ["Our DFT code, r²SCAN+U single point with density of states, 2 runs (36 atoms, 75 k-points, 320-point k-mesh for the density of states, spin-polarised): 58 to 71 s each on 16 vCPUs (AMD EPYC).", "Of these, the runs added for the analysis of the shells (methods run: r²SCAN+U) used 15 vCPU-minutes.", "Of these, the runs added for the analysis of the band edges (methods run: r²SCAN+U) used 19 vCPU-minutes.", "A calculation may also rest on runs that weren't added for it."]}}